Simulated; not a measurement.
{"formula": "LiGeSbO5", "space_group": "C2/c", "property": "relaxed structure and formation energy", "method": {"name": "r²SCAN", "program": "dft", "known_error": "On oxides and halides in our tests, it missed measured formation enthalpies by 0.07 eV per atom and volumes by 1% on average. Its competing phases and elements may have used any of our builds. Put on one zero, their energies agreed within 0.13 meV per atom in nine of ten, but about one magnetic run in fifty ended in another state."}, "notes": ["A learned potential took the relaxation's first steps, and DFT finished it. No distortion of lower symmetry was looked for, except any that an order of spins or orbitals brings, so the crystal may be unstable against one.", "The values with spin–orbit coupling rest on a further run, with no atom moved. All the others leave it out.", "The hull is built from a list of measured and predicted phases of these elements, in the same method. Most of those were relaxed by a learned potential and then loosely by DFT, which in a few left the potential's cell as it was.", "A label such as O1 counts that element's sites, in the structure's order.", "Our list of phases has no other structure of this formula, so none was compared.", "The gap in r²SCAN is typically 20 to 30% too narrow, by our tests."], "structure": {"cell": {"a": 6.359, "b": 8.893, "c": 7.223, "beta": 113.95}, "sites": [["Li", "4e", 0, 0.3089, 0.25], ["Ge", "4e", 0, 0.6926, 0.25], ["Sb", "4a", 0, 0, 0], ["O", "4e", 0, 0.0875, 0.25], ["O", "8f", 0.1389, 0.1929, 0.6347], ["O", "8f", 0.187, 0.4256, 0.9367]], "relaxed_in": "r²SCAN", "before_relaxation": {"source": "a calculated one from the Alexandria database", "space_group": "C2/c", "cell": {"a": 6.477, "b": 8.98, "c": 7.317, "beta": 114.23}, "sites": [["Li", "4e", 0, 0.3119, 0.25], ["Ge", "4e", 0, 0.692, 0.25], ["Sb", "4a", 0, 0, 0], ["O", "4e", 0, 0.0885, 0.25], ["O", "8f", 0.1375, 0.1943, 0.6336], ["O", "8f", 0.1861, 0.4282, 0.9353]]}}, "values": {"formation_energy_eV_per_atom": -1.816, "energy_above_hull_meV_per_atom": 24, "cohesive_energy_eV_per_atom": 4.59, "band_gap_eV": 3.27, "gap_is_direct": true, "least_direct_gap_eV": 3.27, "density_g_per_cm3": 5.01, "volume_Å3_per_atom": 11.67, "magnetic_order": "none", "formation_energy_with_spin_orbit_eV_per_atom": -1.81, "band_gap_with_spin_orbit_eV": 3.27, "least_direct_gap_with_spin_orbit_eV": 3.27, "dimensions_of_bonding": 3, "is_polar": false, "nearest_neighbours_Å": {"Ge–O": 1.74, "Li–O": 1.97, "Sb–O": 1.97}, "neighbours": {"Li": "7 O (3 at 1.97 to 2.10 and 4 at 2.74 to 2.75 Å) [2 more O at 3.13 Å]", "Ge": "4 O (2 at 1.74 and 2 at 1.76 Å) [GeO₄ tetrahedron, angles 106 to 114°]", "Sb": "6 O (4 at 1.97 and 2 at 1.99 Å) [SbO₆ octahedron, angles 87 to 93°]", "O1": "2 Sb at 1.97 Å and 1 Li at 1.97 Å", "O2": "1 Ge at 1.76 Å, 1 Sb at 1.99 Å and 2 Li at 2.10 and 2.75 Å", "O3": "1 Ge at 1.74 Å, 1 Sb at 1.97 Å (Ge–O–Sb 134°) and 1 Li at 2.74 Å"}, "shortest_distances_of_other_pairs_Å": {"Ge–Sb": 3.28, "Li–Sb": 3.29, "Li–Ge": 3.34, "Sb–Sb": 3.61, "Ge–Ge": 3.86, "Li–Li": 3.86}, "lowest_mixture_of_other_formulas": [{"formula": "LiSbO3", "space_group": "Pnna", "share_of_atoms": 0.625, "formation_energy_eV_per_atom": -1.853, "structure_is_from": "the Materials Project"}, {"formula": "GeO2", "space_group": "P4_2/mnm", "share_of_atoms": 0.375, "formation_energy_eV_per_atom": -1.818, "structure_is_from": "the Materials Project"}], "energy_above_that_mixture_meV_per_atom": 24}, "notes_on_the_results": {"notes": ["Through its 7 O, Li shares edges with 2 Li, 1 Ge and 4 Sb, and corners with 4 Ge. Through its 4 O, Ge shares an edge with 1 Li, and corners with 4 Li and 4 Sb. Through its 6 O, Sb shares edges with 4 Li, and corners with 4 Ge and 2 Sb (Sb–O–Sb 133°).", "The formation energy is relative to bcc Li, diamond Ge, rhombohedral Sb and O₂ molecules.", "No moments survive from a start with parallel spins.", "The band gap is direct, at Γ."]}, "run_times": {"relaxation_and_ground_state": ["The learned potential PET-MAD, first guess at the structure, which DFT may not use (16 atoms): 10 s on 4 vCPUs (AMD EPYC).", "r²SCAN single point, 2 runs (16 atoms): 5 s (36 k-points) and 25 s (48 k-points, spin-polarised) on 4 vCPUs.", "r²SCAN single point (16 atoms, 245 k-points): 5 s on 16 vCPUs (AMD EPYC).", "r²SCAN relaxation (16 atoms, 48 k-points, 6 steps): 7 s on 16 vCPUs (Intel Xeon).", "r²SCAN single point with band energies (16 atoms, 48 k-points, bands at 114 k-points): 8 s on 16 vCPUs (AMD EPYC).", "r²SCAN single point with band energies (16 atoms, 48 k-points, bands at 5 k-points): 5 s on 4 vCPUs (AMD EPYC).", "r²SCAN+SOC single point with band energies (16 atoms, 36 k-points, bands at 10 k-points): 5 s on 16 vCPUs (AMD EPYC).", "Together these used 9.7 vCPU-minutes."]}}